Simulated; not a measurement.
{"formula": "RaHg4F12", "space_group": "Im-3m", "property": "electric field gradients and quadrupole couplings", "method": {"name": "r²SCAN", "program": "dft", "known_error": "These runs use's own PAW data, which differ from the ground state's."}, "notes": ["The gradients are for atoms at rest. Vzz is the tensor's principal value of largest size. A coupling is the size of eQVzz/h, for the isotope's tabulated quadrupole moment Q (Stone, IAEA, INDC(NDS)-0833, 2021).", "Spin–orbit coupling is left out, which can move the gradients at and beside Hg. In our tests it moved some heavy elements' by next to nothing, and Bi's in Bi₂Se₃ by over half.", "We haven't compared a gradient at Hg with measurement, so the known error doesn't cover it.", "The remaining notes are on the crystal's structure and ground state.", "Nearly all the compounds of Ra from which the hull is built are copies of like elements' compounds, so a missing competing phase is likelier than usual."], "caution": "Some of these results are doubtful; see the notes after them.", "values": {"sites": {"Ra": {"Vzz_1e21_V_per_m2": 0.0}, "Hg": {"Vzz_1e21_V_per_m2": -6.97, "asymmetry": 0.0, "Vzz_axis": "along ⟨111⟩", "isotope": "201Hg", "quadrupole_coupling_size_MHz": 65.2, "highest_NQR_line_MHz": 32.6}, "F": {"Vzz_1e21_V_per_m2": 18.8, "asymmetry": 0.13}}}, "structure": {"cell": {"a": 8.806}, "sites": [["Ra", "2a", 0, 0, 0], ["Hg", "8c", 0.25, 0.25, 0.25], ["F", "24h", 0, 0.2319, 0.2319]], "relaxed_in": "r²SCAN", "starting_structure": "a guess, made by putting other elements into another crystal's structure, with its cell estimated from like compounds, by learned potentials and a fit to DFT's volumes"}, "ground_state": {"method": "r²SCAN", "program": "dft", "energy_above_hull_meV_per_atom": 37, "magnetic_order": "none"}, "notes_on_the_results": {"notes": ["Among the atoms of Hg, Vzz lies along 4 different directions.", "At F, a coarser mesh of k-points may change the gradient by up to a quarter, or by 0.04 × 10²¹ V/m² where it is small.", "The remaining notes are on the crystal's structure and ground state.", "The crystal's relaxation began in space group Im-3 with 17 atoms in the primitive cell, and ended within 0.03 Å of the higher symmetry of space group Im-3m.", "The ground state's Fermi level lies about 0.4 eV below a gap of about 1.7 eV, with 2 holes between them for every 17 atoms.", "By the formula's charges, there are holes on its Hg or its anions, which r²SCAN may spread too far. So the real crystal may have moments or a gap, as most other salts with such holes do in our calculations."]}, "run_times": {"this_property": ["r²SCAN single point with electric field gradients (17 atoms, 500 k-points): 16 s on 4 vCPUs (Intel Xeon).", "r²SCAN single point with electric field gradients on a coarser k-mesh as a check (17 atoms, 256 k-points): 25 s on 4 vCPUs (Intel Xeon).", "Together these used 2.7 vCPU-minutes."]}}